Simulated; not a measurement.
{"formula": "Rh2TeO6", "space_group": "P4_2/mnm", "property": "surface energy and work function", "of": {"face": "(0 0 1)", "termination": "half a plane of TeO2, with RhO2 at 1.53 Å beneath it as cut"}, "method": {"name": "r²SCAN on a slab", "program": "dft", "known_error": "In our r²SCAN tests, work functions were 0.2 eV too low on average and up to 0.7 (37 faces of 16 crystals), and five elements' mean surface energies within 21% of measurement; compounds' are untested."}, "notes": ["The surface stress is rough: in our test on one face of a metal, it went from 0.8 to 1.9 N/m with the mesh and the thickness.", "The cut leaves half of one plane on each side, and a face that ends in a whole plane can have very different values.", "The cut breaks 9.5 Rh–O (2.02 Å) and 9.5 Te–O (1.96 Å) bonds per nm², for the two new faces together.", "The slab is bare and stoichiometric. A learned potential (PET-OMat) chose its cut and starting positions, from which r²SCAN relaxed it. A reconstruction may have been missed, and no other thickness was tried.", "The values leave out spin–orbit coupling.", "The remaining notes are on the crystal's structure and ground state.", "The ground state's two gaps alone don't show whether spin–orbit coupling has inverted the bands."], "caution": "The crystal's structure or ground state is in some doubt; see the notes after the results.", "structure": {"cell": {"a": 4.585, "c": 9.327}, "sites": [["Rh", "4e", 0, 0, 0.3331], ["Te", "2a", 0, 0, 0], ["O", "4f", 0.3017, 0.3017, 0], ["O", "8j", 0.3094, 0.3094, 0.3373]], "relaxed_in": "r²SCAN", "starting_structure": "a calculated one from the Materials Project", "slab": {"atoms": 72, "thickness_A": 18.7, "surface_cell": {"a": 4.58, "b": 9.17, "gamma": 90.0}}}, "values": {"surface_energy_J_per_m2": 1.48, "work_function_eV": 5.48, "tensile_surface_stress_averaged_over_directions_N_per_m": 1.5, "outer_atoms_move_out_from_slab_middle_A": {"Te": -0.04, "O": -0.12}}, "ground_state": {"method": "r²SCAN", "program": "dft", "energy_above_hull_meV_per_atom": 4, "magnetic_order": "none"}, "notes_on_the_results": {"notes": ["The remaining notes are on the crystal's structure and ground state.", "In r²SCAN, a gap as narrow as this crystal's is often half the real one, or less."]}, "run_times": {"this_property": ["The learned potential PET-OMat, first guess at the structure, which DFT may not use (18 atoms): 10 s on 4 vCPUs (Intel Xeon).", "The learned potential PET-OMat, screening and relaxations of candidate slabs, 3 runs (at most 128 atoms): from 2.2 min (1 face) to 5.8 min (12 faces) on 16 vCPUs, summing to 10 min.", "r²SCAN relaxation in a fixed cell, 3 runs (cell with vacuum): from 53 s (72 atoms, 24 k-points, 7 steps) to 2.2 min (72 atoms, 32 k-points, 7 steps) on 16 vCPUs (AMD EPYC), summing to 5.0 min.", "r²SCAN single point, 6 runs: from 17 s (18 atoms, 1,080 k-points) to 7.2 min (72 atoms, 72 k-points, cell with vacuum) on 16 vCPUs, summing to 11 min.", "r²SCAN single point with band energies (54 atoms, 72 k-points, bands at 18 k-points, cell with vacuum): 72 s on 16 vCPUs (AMD EPYC).", "Together these used 7.3 vCPU-hours.", "These runs were for 3 cuts of its faces together."]}}